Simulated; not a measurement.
{"formula": "K3B6O10Cl", "space_group": "R3m", "property": "an insulator's quasiparticle gap, as photoemission measures it", "method": {"name": "G₀W₀, starting from the crystal as relaxed in r²SCAN", "program": "dft", "settings": {"start": "PBE"}, "as_run": ["G₀W₀ from PBE, by the DFT code, on the structure that r²SCAN relaxed in the DFT code, with the screening's full dependence on frequency and without spin–orbit coupling or phonons."], "by_quantity": ["band gap, least direct gap: G₀W₀ from PBE"], "in_general": "One step of many-body perturbation theory corrects a starting functional's band edges for screened exchange and correlation. Excitons, phonons and spin–orbit coupling, which usually lower absorption edges, are left out. Started from r²SCAN it averaged 0.1 eV above 24 simple solids' measured gaps, and started from HSE06 0.3, scattering by 0.2. From r²SCAN, shallow filled d levels left gaps too narrow, by 1.4 eV in CuCl and 0.5 in ZnO, probably partly because our basis is incomplete. The DFT code calculates the quasiparticle levels. Our own scripts extrapolate them in plane waves and k-points, interpolate the corrections onto the crystal's denser bands, and for heavy atoms may estimate spin–orbit coupling from its effect in r²SCAN.", "caveats": ["One step of GW depends on its start. From PBE it usually leaves gaps too narrow, most with shallow filled d levels, or where it more than doubles PBE's gap."]}, "notes": ["G₀W₀ from PBE, by the DFT code, on the structure that r²SCAN relaxed in the DFT code, with the screening's full dependence on frequency and without spin–orbit coupling or phonons."], "values": {"band_gap_by_G₀W₀_from_PBE_in_eV": 8.62, "least_direct_gap_by_G₀W₀_from_PBE_in_eV": 8.67, "excess_of_the_least_direct_gap_over_the_band_gap_by_G₀W₀_from_PBE_in_eV": 0.05}, "structure": {"cell": {"a": 10.073, "c": 8.86}, "sites": [["K", "9b", 0.1538, 0.8462, 0], ["B", "9b", 0.1506, 0.8494, 0.5538], ["B", "9b", 0.246, 0.754, 0.3354], ["O", "3a", 0, 0, 0.6601], ["O", "9b", 0.2228, 0.7772, 0.4925], ["O", "18c", 0.0994, 0.4319, 0.257], ["Cl", "3a", 0, 0, 0.2098]], "relaxed_in": "r²SCAN", "starting_structure": "a measured one from the Crystallography Open Database"}, "notes_on_the_results": {"notes": ["Band gap by G₀W₀: 8.62 eV, indirect, from the zone-boundary point k = (0.5, 0.5, 0) to Γ. The least direct gap is 8.67 eV, at Γ. Other k-points, in another valley or along a flat band, lie so near an edge in energy that whether the gap is direct is too close to tell. Taken at face value, the valence band is about as high at a point near k = (0.25, 0.25, 0) as at the zone-boundary point k = (0.5, 0.5, 0). In r²SCAN the valence-band top is at Γ, where G₀W₀'s band is too near its own top to tell which is higher. Here k is in the reciprocal axes of the conventional cell.", "In PBE, G₀W₀'s two edge states lie 5.57 eV apart. With bare exact exchange in place of PBE's exchange and correlation they would lie 14.2 eV apart, so screening takes back 5.6 eV. The quasiparticles' weights Z are 0.81 at the top and 0.87 at the bottom.", "Convergence: 32 k-points, with the screening and the empty bands cut off at 100 eV, give an unconverged 8.31 eV. Extrapolating the mesh, from 16 and 32 points, changes that by −0.01 eV. Extrapolating the basis, by runs with harder PAW files and cutoffs of up to 260 eV on a coarser mesh, and by a remainder that is fitted to higher cutoffs in small cells, changes it by +0.31 eV. The numerical error is about ±0.06 eV, mostly from the basis."], "on_the_method": {"caveats": ["The numerical error is about ±0.06 eV, mostly from the basis."], "uncertainty_of_the_calculation": {"band gap": "0.06 eV"}}}, "run_times": {"this_calculation": ["G₀W₀@PBE quasiparticle energies with their ground state, 4 runs (20 atoms): from 22 s (4 k-points, 645 bands, 100 eV screening cutoff) to 3.0 min (16 k-points, 645 bands, 100 eV screening cutoff) on 4 vCPUs (AMD EPYC), summing to 6.0 min.", "G₀W₀@PBE quasiparticle energies with their ground state, 2 runs (20 atoms): 2.7 min (4 k-points, 2,527 bands, 260 eV screening cutoff) and 4.7 min (32 k-points, 645 bands, 100 eV screening cutoff) on 16 vCPUs (AMD EPYC).", "r²SCAN single point with band energies (20 atoms, 54 k-points, bands at 4 k-points): 8 s on 4 vCPUs (AMD EPYC).", "Together these used 2.4 vCPU-hours."]}}